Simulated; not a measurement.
{"formula": "La2ZrS5", "space_group": "Pnma", "property": "a calculation that gave no result", "of": "the gap's shift by zero-point motion and by warming, and its slope", "method": {"name": "the gap with temperature, starting from the crystal as relaxed in r²SCAN", "program": "Our DFT code; VASP 6.6.1", "settings": {"functional": "r2SCAN"}, "in_general": "Second-order perturbation theory (Allen, Heine and Cardona, non-adiabatic) shifts the ground state's band edges by PBEsol's or r²SCAN's harmonic phonons, corrected for long polar waves. Thermal expansion comes from a learned potential, which relaxes the crystal itself, and its effect from the ground state's method. Anharmonicity, spin–orbit coupling and excitons are omitted. PBE's zero-point shifts mostly lie within 25% of measured ones (Miglio and others, 2020), and slopes are usually too gentle. A run that names no functional takes r²SCAN where the tool allows that for the crystal, and otherwise PBEsol. In our tests on 15 crystals, r²SCAN's zero-point shifts were 40% over measured ones at the median. PBEsol's shifts are ABINIT's or Quantum ESPRESSO 7.5's, with our own pseudopotentials. r²SCAN's are VASP's, from displaced supercells. Our scripts join the sums and work out α, the expansion, supercells' force constants and, outside ABINIT, the longest waves."}, "notes": ["Its times may leave out other runs that it had begun."], "structure": {"cell": {"a": 11.599, "b": 8.224, "c": 7.445}, "sites": [["La", "8d", 0.1724, 0.0013, 0.0529], ["Zr", "4c", 0.0093, 0.25, 0.5729], ["S", "4c", 0.0046, 0.25, 0.9417], ["S", "4c", 0.19, 0.25, 0.3576], ["S", "4c", 0.2932, 0.25, 0.8368], ["S", "8d", 0.0762, 0.5339, 0.6739]], "relaxed_in": "r²SCAN", "starting_structure": "a measured one from the Crystallography Open Database"}, "notes_on_the_results": {"notes": ["The script that sets up and analyses its runs stopped with an error, which tells nothing about the crystal or the program."]}, "run_times": {"this_calculation": ["Our DFT code, r²SCAN single point (32 atoms, 36 k-points): 9 s on 16 vCPUs (AMD EPYC).", "Our DFT code, r²SCAN DFPT permittivity and Born charges with their ground state (32 atoms, 36 k-points, further k-points of its own for the field's response): 2.7 min on 16 vCPUs (AMD EPYC)."]}}